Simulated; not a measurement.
{"formula": "Al2TeSe4", "space_group": "I4/m", "property": "relaxed structure and formation energy", "method": {"name": "r²SCAN+rVV10", "program": "dft", "known_error": "On compounds with a large volume per atom in our tests, it missed measured formation enthalpies by 0.06 eV per atom and volumes by 1.7% on average. Its competing phases and elements may have used any of our builds. Put on one zero, their energies agreed within 0.13 meV per atom in nine of ten, but about one magnetic run in fifty ended in another state."}, "notes": ["A learned potential took the relaxation's first steps, and DFT finished it. No distortion of lower symmetry was looked for, except any that an order of spins or orbitals brings, so the crystal may be unstable against one.", "The values with spin–orbit coupling rest on a further run, with no atom moved. All the others leave it out.", "The hull is built from a list of measured and predicted phases of these elements, in the same method. Most of those were relaxed by a learned potential and then loosely by DFT, which in a few left the potential's cell as it was.", "The formation energy is relative to fcc Al, trigonal Te and trigonal Se.", "Our list of phases has no other structure of this formula, so none was compared.", "The gap in r²SCAN+rVV10 is typically 20 to 30% too narrow, by our tests.", "With spin–orbit coupling a gap in r²SCAN+rVV10 is usually too narrow, so it needn't be nearer the real one than the gap without."], "values": {"formation_energy_eV_per_atom": -0.718, "energy_above_hull_meV_per_atom": 0, "cohesive_energy_eV_per_atom": 3.69, "band_gap_eV": 1.69, "gap_is_direct": false, "least_direct_gap_eV": 2.04, "density_g_per_cm3": 4.56, "volume_Å3_per_atom": 25.85, "magnetic_order": "none", "formation_energy_with_spin_orbit_eV_per_atom": -0.717, "band_gap_with_spin_orbit_eV": 1.58, "least_direct_gap_with_spin_orbit_eV": 1.93, "dimensions_of_bonding": 3, "is_polar": false, "nearest_neighbours_Å": {"Al–Se": 2.41, "Te–Se": 2.83}, "neighbours": {"Al": "4 Se at 2.41 Å [AlSe₄ tetrahedron, angles 98 to 116°]", "Te": "4 Se at 2.83 Å [TeSe₄ square]", "Se": "2 Al at 2.41 Å (82° apart) and 1 Te at 2.83 Å"}, "shortest_distances_of_other_pairs_Å": {"Al–Al": 3.18}, "lowest_mixture_of_other_formulas": [{"formula": "Al2Se3", "space_group": "Pnma", "share_of_atoms": 0.714, "formation_energy_eV_per_atom": -0.996, "structure_is_by_analogy": true}, {"formula": "Te2Se", "space_group": "C2", "share_of_atoms": 0.143, "formation_energy_eV_per_atom": -0.019, "structure_is_from": "our own calculations"}, {"formula": "TeSe2", "space_group": "C2", "share_of_atoms": 0.143, "formation_energy_eV_per_atom": -0.014, "structure_is_from": "the Materials Project"}], "energy_above_that_mixture_meV_per_atom": -2}, "structure": {"cell": {"a": 7.548, "c": 6.352}, "sites": [["Al", "4d", 0, 0.5, 0.25], ["Te", "2a", 0, 0, 0], ["Se", "8h", 0.1731, 0.3332, 0]], "relaxed_in": "r²SCAN+rVV10", "before_relaxation": {"source": "a calculated one, made by putting other elements into a structure from the Materials Project or the Crystallography Open Database and relaxing it with the learned potential PET-OMat", "space_group": "I4/m", "cell": {"a": 7.931, "c": 6.365}, "sites": [["Al", "4d", 0, 0.5, 0.25], ["Te", "2a", 0, 0, 0], ["Se", "8h", 0.1529, 0.3253, 0]]}}, "notes_on_the_results": {"notes": ["Through its 4 Se, Al shares edges with 2 Al, and corners with 4 Te. Through its 4 Se, Te shares corners with 8 Al.", "The Al₂Se₃ in the mixture lies 5 meV per atom below a measured form, which is in space group Cc (COD 2310488).", "The relaxed crystal is itself among the listed phases, one from Alexandria.", "No moments survive from a start with parallel spins.", "The band gap is indirect, from a point near k = (0, 0, 0.51) to a point near k = (0.94, 0.06, 0). The least direct gap lies at a point near k = (0, 0, 0.58). Here k is in the reciprocal axes of the conventional cell."]}, "run_times": {"relaxation_and_ground_state": ["r²SCAN+rVV10 single point, 3 runs (7 atoms): from 7 s (45 k-points, spin-polarised) to 9 s (6×6×6 k-mesh) on 4 vCPUs (AMD EPYC), summing to 23 s.", "r²SCAN+rVV10 relaxation (7 atoms, 45 k-points, 7 steps): 14 s on 4 vCPUs (AMD EPYC).", "r²SCAN+rVV10 single point with band energies, 3 runs (7 atoms, 45 k-points): from 6 s (bands at 10 k-points) to 8 s (bands at 55 k-points) on 4 vCPUs (AMD EPYC), summing to 21 s.", "r²SCAN+rVV10+SOC single point with band energies (7 atoms, 32 k-points, bands at 12 k-points): 15 s on 4 vCPUs (AMD EPYC).", "r²SCAN+rVV10+SOC single point with band energies (7 atoms, 32 k-points, with a search for the band edges over many further k-points): 9 s on 16 vCPUs (AMD EPYC).", "Together these used 7.3 vCPU-minutes."]}}